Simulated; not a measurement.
{"formula": "SrCaAu2Ge2", "space_group": "P-3m1", "property": "plasma frequency and Fermi velocity", "method": {"name": "r²SCAN", "program": "The DFT code and BoltzTraP2 26.3.1", "known_error": "In our tests on 28 metals, its plasma frequencies missed the measured ones by 13% in the median and were mostly too high, most of all in the magnets Fe and FeSn, at 1.7 and 2.6 times the measured."}, "notes": ["BoltzTraP2 interpolated the bands from 192 irreducible k-points. The sums over the Fermi surface are at 300 K, without spin–orbit coupling. The plasma frequency is Drude's, unscreened. All electrons are taken to have one mean free path λ, which isn't calculated. Correlations that make electrons heavier are left out.", "These are the figures of the magnetic order that is given, and can change much with that order.", "The remaining notes are on the crystal's structure and ground state.", "r²SCAN can give a metal moments that are too large, or that the real one lacks, and can choose the wrong order."], "values": {"plasma_frequency_eV": 4.25, "rms_fermi_velocity_1e5_m_per_s": 7.21, "resistivity_times_mean_free_path_1e-16_ohm_m2": 21.3, "lowest_plasma_frequency_eV": 2.46, "highest_plasma_frequency_eV": 4.9, "resistivity_times_mean_free_path_along_best_axis_1e-16_ohm_m2": 16.7, "resistivity_times_mean_free_path_along_worst_axis_1e-16_ohm_m2": 46.3, "spin_polarisation_of_current_percent": -10}, "structure": {"cell": {"a": 4.419, "c": 8.432}, "sites": [["Sr", "1a", 0, 0, 0], ["Ca", "1b", 0, 0, 0.5], ["Au", "2d", "1/3", "2/3", 0.2685], ["Ge", "2d", "1/3", "2/3", 0.737]], "relaxed_in": "r²SCAN", "starting_structure": "a calculated one from the Alexandria database"}, "ground_state": {"method": "r²SCAN", "program": "dft", "energy_above_hull_meV_per_atom": 41, "magnetic_order": "ferromagnetic", "kind_of_order_is_decided_in_this_method": false}, "notes_on_the_results": {"notes": ["The plasma frequency is 4.90 eV in the ab plane and 2.46 along c, with a root mean square of 4.25.", "The resistivity times λ is 16.7 × 10⁻¹⁶ Ω m² in the ab plane and 46.3 along c, with a harmonic mean of 21.3.", "The mean plasma frequency is 2.85 eV for the majority spin and 3.15 eV for the minority spin, which add in squares. In these sums the two spins have 0.11 and 0.21 states per eV and atom, with root-mean-square velocities of 8.26 and 6.60 × 10⁵ m/s. With one relaxation time, the current's spin polarisation is 10%, in favour of the minority spin.", "The remaining notes are on the crystal's structure and ground state.", "Another structure of this formula, one from our own calculations in space group P-6m2, lies 38 meV per atom below the crystal."]}, "run_times": {"this_property": ["r²SCAN single point with band energies, 3 runs (6 atoms, 726 k-points, spin-polarised): from 14 s (bands at 69 k-points) to 18 s (bands at 192 k-points) on 16 vCPUs (AMD EPYC), summing to 49 s.", "BoltzTraP2, band interpolation and Boltzmann transport, 2 runs (6 atoms, 10 bands): 16 s (192 irreducible k-points) and 17 s (69 irreducible k-points) on 4 vCPUs (AMD EPYC).", "Together these used 15 vCPU-minutes."]}}